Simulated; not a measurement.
{"formula": "K3Nb2AsSe11", "space_group": "Cc", "property": "the gap and the moments in a hybrid functional", "method": {"name": "a hybrid functional, starting from the crystal as relaxed in r²SCAN+rVV10", "program": "dft", "settings": {"hybrid": "B3LYP"}, "run_in": "B3LYP", "as_run": ["The DFT code calculated the crystal as relaxed in r²SCAN+rVV10, with no atom moved, in B3LYP, which has 20% exact exchange at every range, with parameters fitted to molecules."], "in_general": "Bands and any moments are made self-consistent in the hybrid from the ground state's magnetic order, with atoms held and without spin–orbit coupling. The less a crystal screens, the more exact exchange it needs. In our tests against 125 nonmagnetic solids' measured gaps, HSE06 was mostly nearer where PBE0 gave under 5 eV, which averaged 0.5 too wide. PBE0 was nearer above. Beyond 6.5 eV both fell short. The DFT code gives the levels and the moments, and our own scripts find the band edges among them."}, "notes": ["The DFT code calculated the crystal as relaxed in r²SCAN+rVV10, with no atom moved, in B3LYP, which has 20% exact exchange at every range, with parameters fitted to molecules."], "values": {"band_gap_by_B3LYP_in_eV": 2.34}, "structure": {"cell": {"a": 14.928, "b": 12.868, "c": 9.944, "beta": 100.68}, "sites": [["K", "4a", 0, 0.0687, 0], ["K", "4a", 0.1174, 0.4192, 0.7527], ["K", "4a", 0.2453, 0.0758, 0.6643], ["Nb", "4a", 0.1996, 0.2265, 0.2715], ["Nb", "4a", 0.3851, 0.2927, 0.0865], ["As", "4a", 0.4619, 0.1501, 0.8164], ["Se", "4a", 0.0391, 0.1704, 0.6717], ["Se", "4a", 0.0881, 0.3115, 0.0707], ["Se", "4a", 0.1184, 0.3494, 0.4265], ["Se", "4a", 0.127, 0.0751, 0.3305], ["Se", "4a", 0.2031, 0.2017, 0.0107], ["Se", "4a", 0.2995, 0.4658, 0.0251], ["Se", "4a", 0.3088, 0.4064, 0.2503], ["Se", "4a", 0.3334, 0.2465, 0.4824], ["Se", "4a", 0.3695, 0.1548, 0.293], ["Se", "4a", 0.393, 0.3168, 0.8251], ["Se", "4a", 0.3957, 0.0916, 0.0096]], "relaxed_in": "r²SCAN+rVV10", "starting_structure": "a measured one from the Crystallography Open Database"}, "notes_on_the_results": {"notes": ["Band gap (B3LYP): 2.34 eV, indirect, from a point near k = (0.41, 0, 0.27) to a point near k = (0.85, 0, −0.54). At their nearest, the two edges' k-points lie 0.24 Å⁻¹ apart. The least direct gap is 2.41 eV, at a point near k = (0.76, 0.06, −0.59). r²SCAN+rVV10's own gap is 1.42 eV, from a point near k = (0, 0.6, 0) to a point near k = (0.85, 0, −0.54), and its least direct gap is 1.49 eV. Here k is in the reciprocal axes of the conventional cell."]}, "run_times": {"this_calculation": ["B3LYP single point with band energies (34 atoms, 9 k-points, bands at 9 k-points): 2.9 min on 32 vCPUs (AMD EPYC)."]}}